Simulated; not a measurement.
{"formula": "Mg(NH3)2Cl2", "space_group": "C2/m", "property": "point defect", "of": {"defect": "C on N's site"}, "method": {"name": "r²SCAN+rVV10 supercell at one k-point, searched from several starting structures in PBEsol, corrected for its size, and set against HSE06's band edges", "program": "VASP 6.6.1, with our DFT code for the band edges and the permittivity, and pydefect 0.10.1 for the correction", "known_error": "Twenty-four acceptors' levels were 0.26 eV from measured ones on average, and mostly too deep; formation energies were 0.5 eV off for Schottky and Frenkel pairs, nearly all in halides, and a like calculation of neutral oxygen vacancies was 0.8 eV off."}, "notes": ["Charges from +1 to −1 were calculated, in a supercell of 88 atoms whose images lie 10.9 Å apart. There, at one mean-value k-point, away from Γ, VASP relaxed ten defect structures with PBEsol, and then, with r²SCAN+rVV10, the best at each charge that the defect held. A relaxation stops, often at its first step in the second functional, once it is predicted to gain under 4 meV more in the first or 8 meV in the second, and that gain is counted. One that runs out of steps may have up to 50 meV left. The size correction (after Kumagai and Oba) uses a static permittivity of 4.0 to 5.5 by axis.", "Only the nearest neighbours are listed, so longer bonds may be left out.", "The remaining notes are on the crystal's structure and ground state.", "The gap in r²SCAN+rVV10 is typically 20 to 30% too narrow, by our tests."], "caution": "Some of these results are doubtful; see the notes after them.", "structure": {"cell": {"a": 8.066, "b": 8.049, "c": 3.724, "beta": 90.97}, "sites": [["Mg", "2a", 0, 0, 0], ["N", "4i", 0.2654, 0, 0.0079], ["H", "4i", 0.316, 0, 0.7599], ["H", "8j", 0.1851, 0.3989, 0.8645], ["Cl", "4h", 0, 0.2162, 0.5]], "relaxed_in": "r²SCAN+rVV10", "starting_structure": "a calculated one from the Materials Project"}, "values": {"stable_charges": null, "transition_levels": null, "formation_energy_with_fermi_level_at_valence_band_top_eV": null, "formation_energy_with_fermi_level_in_mid_gap_eV": null}, "ground_state": {"method": "r²SCAN+rVV10", "program": "our DFT code", "energy_above_hull_meV_per_atom": 0, "magnetic_order": "none"}, "notes_on_the_results": {"notes": ["The band edges are HSE06's, by our DFT code, 6.4 eV apart. Aligned by the mean electrostatic potential, HSE06's valence-band top lies 0.62 eV below r²SCAN+rVV10's, and its conduction-band bottom 0.26 eV above r²SCAN+rVV10's, whose gap is 5.49 eV with the supercell's settings. Unless it is said below, a deep level stays put while those edges move, so its depth changes by that edge's shift.", "The defect's levels aren't settled, since at a charge of 0 the whole cell rearranged. Started from the same rearrangement, the perfect supercell falls by 0.14 eV in PBEsol, so at the search's rough settings the crystal itself isn't stable.", "The study goes on without counting those runs of the defect, so none of the numbers below is settled. As the Fermi level rises through the gap, the defect's charge goes from +1 to 0, then −1. (+1/0) isn't settled: it comes out 1.99 eV above the valence-band top and 4.38 eV below the conduction-band bottom, but would move towards the trapped hole's level by as much as that one is too deep. The crossing (+1/−1) doesn't depend on that, and lies 3.11 eV above the valence-band top. (0/−1) lies 4.22 eV above the valence-band top and 2.15 eV below the conduction-band bottom: its hole traps itself on a single C (one with 3 H and 1 Mg neighbours). That comes from the closed shell's own orbital, counted from the band edge, which avoids the self-interaction that spreads such a carrier. This level moves with that edge, so HSE06's shift is no part of its depth.", "At a charge of −1, it has 3 H at 1.10 Å, where N had 3 H at 1.02 Å. At a charge of +1, it has 3 H at 1.09 Å, where N had 3 H at 1.02 Å, and lies 1.3 Å off the site, and 2 H atoms have moved 1.0 to 1.3 Å off their sites. At a charge of 0 the defect has the trapped hole. 69% of its orbital is on one C, with 10% on one Mg nearby. The C's 3 bonds to H, of 1.10 Å, shorten by 0.02 Å, and its bond to Mg, of 2.11 Å, lengthens by 0.28 Å. The C moves 0.27 Å relative to those neighbours.", "Formation energy, not settled: 1.62 eV with the Fermi level in mid-gap (−0.37 eV at the valence-band top and −0.52 eV at the conduction-band bottom), with chemical potentials, counted from the elements at 0 K, of 0.00 eV for C and −1.03 eV for N, in equilibrium with elemental C, N₂ gas at 1000 K and 1 bar and solid MgCl₂ from the Materials Project. By these energies the crystal can't form from Cl₂, H₂ and N₂ at 1000 K and 1 bar (−1.20 eV for Cl, −0.71 eV for H and −1.03 eV for N), so the growth that needs the least of those gases is taken, whether or not it is the best. Where the energy is below zero, the defect would form until it had moved the Fermi level.", "At a charge of 0 the defect can capture an electron from the conduction-band bottom, which frees 2.15 eV. Its luminescence isn't settled, since its levels aren't, so these numbers are only for information. The atoms then move, by 2.7 amu^½ Å in mass-weighted distance, and give 1.21 eV to phonons, so the emission peaks at 0.94 eV. Of that relaxation, 0.36 eV is the correction for the cell's size, mostly for the ions' polarisation beyond it. The motion and its forces are only those within the cell. By the forces that set off that motion, the phonons' mean energy is 68 meV, and so the Huang–Rhys factor is 18. That makes the band 0.67 eV wide at half its height in the cold, and 0.73 eV at 300 K. The two states' parabolas cross 0.18 eV up, which is the classical barrier to capture without light. Any error in HSE06's gap passes into these energies.", "At a charge of +1 and 0 at least one starting structure didn't settle, or rearranged the whole cell, and is left out.", "These further numbers aren't settled. A state at a charge of 0 isn't counted, since the whole cell rearranged. If it is counted, then by r²SCAN+rVV10's own states, at +1, 0 and −1, without the trapped one, (+1/0) lies 2.56 eV above the valence-band top, and (0/−1) lies 2.72 eV below the conduction-band bottom. A rearranged cell's energy may include the 0.14 eV that the perfect supercell gains too.", "The remaining notes are on the crystal's structure and ground state.", "The crystal's relaxation began in space group C2 with 11 atoms in the primitive cell, and ended within 0.03 Å of the higher symmetry of space group C2/m."]}, "run_times": {"this_property": ["Our DFT code, r²SCAN single point, 2 runs (11 atoms): 6 s (72 k-points) and 12 s (320 k-points) on 4 vCPUs (Intel Xeon).", "Our DFT code, r²SCAN single point with band energies, 3 runs (11 atoms): from 7 s (72 k-points, bands at 5 k-points) to 11 s (72 k-points, bands at 151 k-points) on 4 vCPUs (Intel Xeon), summing to 27 s.", "Our DFT code, HSE06 single point (11 atoms, 54 k-points): 15 s on 16 vCPUs (Intel Xeon).", "Our DFT code, r²SCAN DFPT Γ-point phonons, permittivity and Born charges with their ground state (11 atoms, 72 k-points, further k-points of its own for the field's response): 19 s on 16 vCPUs (Intel Xeon).", "pydefect, finite-size charge corrections, 16 runs: 2 to 4 s each on 4 vCPUs, summing to 40 s.", "Its runs, timed or not, include those on the perfect crystal, and any on an element, but not those behind its hull of competing phases."]}}